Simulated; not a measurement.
{"formula": "KNO2", "space_group": "P2_1/c", "property": "band gap under pressure", "method": {"name": "r²SCAN, from cells of slightly less and more volume with the shape and atoms relaxed, at 0 K", "program": "dft", "known_error": "In our tests of r²SCAN on nine mostly stiff crystals without moments, the gap's dE/d ln V was on average 1.0 eV from the measured one and its dE/dP 7 meV per GPa, though a soft crystal's error per GPa can be many times that."}, "notes": ["The remaining notes are on the crystal's structure and ground state.", "The gap in r²SCAN is typically 20 to 30% too narrow, by our tests."], "structure": {"cell": {"a": 4.384, "b": 9.725, "c": 6.925, "beta": 107.47}, "sites": [["K", "4e", 0.0842, 0.1384, 0.285], ["N", "4e", 0.4275, 0.5909, 0.6806], ["O", "4e", 0.2965, 0.0888, 0.6953], ["O", "4e", 0.3461, 0.7029, 0.5892]], "relaxed_in": "r²SCAN", "starting_structure": "a calculated one from the Materials Project"}, "values": {"gap_slope_with_pressure_meV_per_GPa": -136, "gap_slope_with_log_volume_eV": 1.49, "least_direct_gap_slope_with_log_volume_eV": 1.88, "hydrostatic_bulk_modulus_GPa": 10.9}, "ground_state": {"method": "r²SCAN", "program": "dft", "energy_above_hull_meV_per_atom": 16, "band_gap_eV": 2.95, "magnetic_order": "none"}, "notes_on_the_results": {"notes": ["With 2% less and more volume (steps of 0.02 in ln V), and the shape and atoms relaxed, the pressure changes by +0.21 and −0.23 GPa, which is a bulk modulus of 10.9 GPa. Each 1% of volume changes a by 0.63%, b by −0.29% and c by 0.99%, and the angles too.", "The r²SCAN gap changes by −30 meV when squeezed and by +29 meV when stretched, so dE/d ln V is 1.49 eV and dE/dP is −136.4 meV per GPa.", "The least direct gap changes by −38 meV when squeezed and by +38 meV when stretched, so its dE/d ln V is 1.88 eV and its dE/dP is −171.4 meV per GPa."]}, "run_times": {"this_property": ["r²SCAN relaxation in a fixed cell, 9 runs (16 atoms, 144 k-points): from 17 s (5 steps) to 25 s (6 steps) on 16 vCPUs (AMD EPYC), summing to 3.0 min.", "r²SCAN single point with band energies, 3 runs (16 atoms, 40 k-points): from 7 s (bands at 49 k-points) to 9 s (bands at 78 k-points) on 16 vCPUs (AMD EPYC), summing to 24 s.", "Together these used 54 vCPU-minutes."]}}